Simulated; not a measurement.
{"material": "amorphous Ge₂₈Ga₁₉Se₅₃", "nominal_atomic_percent": {"Ga": 19.0, "Ge": 28.0, "Se": 53.0}, "how_its_cells_were_made": "A learned potential (a NEP) cooled 6 melts of about 100 atoms (starting temperature 1200 K) at 0.7 K/ps, under 0.3 GPa, and another, PET-MAD, annealed them. VASP, in r²SCAN+rVV10 without spin, then relaxed each glass's atoms and volume at 0 K. The melts were cooled under a load, which was chosen to bring six trial glasses near their measured densities. So fast a quench leaves more disorder than a real glass has, and the composition may really crystallise or unmix.", "cell": "Number 4 of 6. One cell's values scatter about the glass's.", "atoms_in_the_cell": {"Ga": 20, "Ge": 29, "Se": 55}, "structure": {"method": "A learned potential's quench, last relaxed in r²SCAN+rVV10 by our DFT code.", "cubic_cell_side_angstrom": 13.88, "positions_angstrom": {"Ga": [[13.35, 11.69, 3.83], [11.81, 9.16, 9.62], [4.27, 9.08, 10.71], [10.49, 11.5, 6.84], [1.07, 10.49, 11.75], [8.9, 3.47, 2.99], [13.84, 12.95, 0.51], [7.21, 5.79, 0.42], [2.48, 3.27, 9.61], [9.54, 7.96, 7.12], [9.58, 7.01, 12.01], [2.71, 11.18, 7.92], [13.58, 10.91, 7.2], [6.06, 7.44, 7.95], [7.51, 6.55, 4.33], [7.69, 10.54, 10.4], [0.19, 2.89, 1.0], [3.86, 4.13, 12.77], [6.75, 2.15, 0.21], [1.3, 5.14, 3.53]], "Ge": [[10.96, 4.96, 5.52], [4.7, 0.74, 10.64], [7.69, 0.28, 6.02], [12.88, 2.39, 10.41], [0.39, 5.2, 7.95], [7.07, 0.14, 11.45], [4.38, 4.64, 6.78], [11.33, 6.01, 1.67], [7.56, 12.52, 13.44], [7.02, 2.62, 6.98], [3.86, 7.82, 4.41], [11.71, 3.67, 12.28], [4.62, 8.26, 1.98], [2.65, 12.91, 5.1], [8.85, 9.48, 0.29], [2.16, 7.15, 10.59], [2.37, 0.25, 11.99], [10.44, 1.49, 12.82], [6.97, 0.03, 3.66], [7.04, 11.99, 2.03], [4.34, 8.31, 13.16], [10.96, 0.47, 3.83], [1.56, 8.66, 5.16], [10.27, 4.49, 8.22], [10.51, 12.32, 1.8], [6.37, 12.59, 7.64], [3.66, 11.77, 0.16], [13.38, 7.81, 3.84], [3.53, 1.51, 1.8]], "Se": [[4.72, 3.34, 10.61], [9.29, 4.6, 0.87], [4.92, 10.79, 2.31], [4.8, 0.86, 3.97], [13.31, 0.09, 4.33], [11.78, 7.61, 7.85], [9.94, 11.76, 13.31], [5.91, 9.65, 8.99], [12.63, 3.23, 8.09], [6.47, 10.59, 12.5], [2.2, 9.66, 13.77], [1.19, 1.24, 9.95], [5.13, 0.43, 0.11], [10.12, 13.8, 6.27], [8.36, 12.8, 9.78], [1.1, 12.85, 7.26], [3.03, 11.23, 10.35], [1.33, 9.13, 7.6], [2.04, 2.56, 13.22], [8.98, 2.43, 8.41], [0.99, 4.95, 10.49], [11.95, 11.47, 8.9], [7.89, 2.38, 11.96], [8.91, 10.52, 2.73], [11.0, 5.45, 10.84], [13.07, 4.9, 0.02], [2.1, 13.15, 1.64], [2.83, 6.33, 12.93], [12.52, 1.07, 0.74], [1.05, 6.97, 2.07], [8.58, 10.15, 6.94], [13.63, 8.58, 11.17], [11.13, 3.19, 3.75], [9.7, 9.2, 10.89], [1.06, 2.83, 3.18], [6.04, 8.1, 5.55], [9.83, 7.19, 4.7], [2.23, 3.43, 7.21], [7.13, 4.2, 4.39], [3.58, 5.4, 4.41], [11.28, 0.69, 10.66], [5.05, 0.82, 8.23], [8.13, 6.39, 8.29], [13.73, 12.49, 12.06], [5.42, 4.14, 0.82], [12.67, 11.03, 1.59], [8.29, 1.35, 1.96], [3.89, 6.54, 8.34], [1.72, 10.78, 3.94], [12.09, 10.32, 5.38], [13.38, 5.7, 5.21], [4.38, 11.41, 6.22], [7.06, 7.55, 2.09], [10.92, 7.86, 0.03], [7.23, 6.59, 12.1]]}}, "density": {"method": "The volume that VASP's r²SCAN+rVV10 gave after the learned potential's quench.", "known_error": "It was about 4% under the measured density in 32 chalcogenide glasses and films.", "g_per_cm3": 4.87}, "thermal_conductivity": {"method": "Calculated by the harmonic theory of Allen and Feldman, in r²SCAN+rVV10 without spin, by our plane-wave PAW DFT code. That relaxed the cell's atoms again at its volume, to 0.003 eV/Å, and found its force constants by perturbation theory, at 420 eV and Γ. They were interpolated to 4×4×4 wavevectors, with the long-ranged forces of the Born charges. A mode's diffusivity sums its couplings to the others by the heat flux, and we gave that sum's delta function a Gaussian's standard deviation of 0.43 meV, which is four spacings of the lower half of the modes. The modes have Bose–Einstein statistics, and the structure is frozen at every temperature. Anharmonicity, the long free paths of sound waves, any electrons' heat and a film's interfaces are left out.", "known_error": "It usually reads low, and it failed its check on changes. For about 35 chalcogenide glasses and films at room temperature, it gave a median of about 0.75 of the measured value, and 0.6 to 1.15 for eight in ten. Most bulk selenides read about 0.7, as did Ge₂Sb₂Te₅, the best-measured film, while one laboratory's films and two Te-rich glasses mostly read high. It followed the changes among bulk Ge–Ga–Se glasses, but among like tellurides it did worse than assuming none. Other temperatures are unchecked, and many such glasses soften or crystallise below 600 K.", "at_300_k_w_per_m_k": 0.236, "along_x_y_and_z_at_300_k_w_per_m_k": [0.249, 0.222, 0.238], "by_temperature_w_per_m_k": {"100 K": 0.203, "150 K": 0.222, "200 K": 0.23, "250 K": 0.234, "300 K": 0.236, "400 K": 0.239, "500 K": 0.24, "600 K": 0.241}}, "dielectric_response": {"method": "Perturbation theory in r²SCAN+rVV10 by our DFT code, on one shifted k-point, with the ions' part from the harmonic modes at Γ. One soft mode can dominate that part in a cell.", "known_error": "These weren't checked against measurements, and defect levels in a quenched cell's gap can inflate them. In 99 chalcogenide cells the electronic constant was a median 6% above that of a method in VASP, and the static one 9%. In this cell, the program warned that the k-points may be too few for this response.", "electronic_dielectric_constant": 11.7, "static_dielectric_constant": 22.2, "mean_born_charges_e": {"Ga": 2.6, "Ge": 2.21, "Se": -2.11}}, "run_times": ["r²SCAN+rVV10 relaxation, perturbation theory with a field and Allen–Feldman sums in our DFT code (104 atoms): 3,764 s on 16 vCPUs (AMD EPYC)."]}